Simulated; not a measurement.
{"formula": "CaYCuTeSe2", "space_group": "Cmcm", "property": "point defect", "of": {"defect": "interstitial H"}, "method": {"name": "HSE06 supercell at one k-point, with the atoms held where r²SCAN+rVV10 left them after a search in PBEsol, and corrected for its size", "program": "VASP 6.6.1, with our DFT code for the band gap and the permittivities, and pydefect 0.10.1 for the correction", "known_error": "Hydrogen's levels were 0.09 eV from measured ones on average in eight semiconductors."}, "notes": ["Charges from +1 to −1 were calculated, in a supercell of 60 atoms whose images lie 11.1 Å apart. There, at one mean-value k-point, away from Γ, VASP relaxed twelve defect structures with PBEsol, and then, with r²SCAN+rVV10, the best at each charge that the defect held. A relaxation stops, often at its first step in the second functional, once it is predicted to gain under 4 meV more in the first or 8 meV in the second, and that gain is counted. One that runs out of steps may have up to 50 meV left. The size correction (after Kumagai and Oba) uses a static permittivity of 13.1 to 17.3 by axis.", "Only its likeliest places were calculated, so a lower one may have been missed. Only the nearest neighbours are listed, so longer bonds may be left out.", "The remaining notes are on the crystal's structure and ground state.", "r²SCAN+rVV10 puts Cu's and Ag's filled d levels too high, so such a compound's gap is typically 0.6 to 1.1 eV too narrow, and can close."], "structure": {"cell": {"a": 4.034, "b": 13.549, "c": 11.07}, "sites": [["Ca", "4c", 0, 0.2187, 0.25], ["Y", "4a", 0, 0, 0], ["Cu", "4c", 0, 0.5242, 0.25], ["Te", "4c", 0, 0.9013, 0.25], ["Se", "8f", 0, 0.3648, 0.5766]], "relaxed_in": "r²SCAN+rVV10", "starting_structure": "a calculated one from the Open Quantum Materials Database"}, "values": {"host_band_gap_eV": 1.47, "stable_charges": [1, -1], "transition_levels": [{"charges": "+1/-1", "above_valence_band_eV": 0.86, "below_conduction_band_eV": 0.6}]}, "ground_state": {"method": "r²SCAN+rVV10", "program": "our DFT code", "energy_above_hull_meV_per_atom": 41, "magnetic_order": "none"}, "notes_on_the_results": {"notes": ["VASP then ran HSE06 on three of the defect's structures and on the perfect cell, with the atoms held. Those are the states that were stable in r²SCAN or might become so, and the hybrid hasn't tested any other charge. The valence-band top is the perfect cell's highest level, moved by r²SCAN's step from its k-point to the true top, and the gap of 1.5 eV is HSE06's by our DFT code. These values leave out spin–orbit coupling, which narrows the ground state's gap by 0.07 eV.", "As the Fermi level rises through the gap, the defect's charge goes from +1 to −1. (+1/−1) lies 0.86 eV above the valence-band top and 0.60 eV below the conduction-band bottom. It takes more than one electron at once (negative U), and there the charge 0 lies 0.21 eV higher.", "Counting from the valence-band top, the study from r²SCAN+rVV10's energies, in the same gap, has (+1/−1) at 0.76 eV.", "At a charge of +1, it has 1 Se at 1.48 Å, and one Cu atom has moved 0.8 Å away from it. At a charge of −1, it has 1 Cu at 1.78 Å and 2 Y at 2.04 Å."]}, "run_times": {"this_property": ["Our DFT code, r²SCAN single point, 2 runs (12 atoms): 12 s (40 k-points) and 36 s (144 k-points) on 4 vCPUs (AMD EPYC).", "Our DFT code, r²SCAN single point with band energies, 2 runs (12 atoms, 40 k-points): 16 s (bands at 4 k-points) and 27 s (bands at 52 k-points) on 4 vCPUs (AMD EPYC).", "Our DFT code, HSE06 single point with band energies (12 atoms, 81 k-points, bands at 1 k-point): 2.6 min on 16 vCPUs (AMD EPYC).", "Our DFT code, r²SCAN single point with band energies (12 atoms, 96 k-points, bands at 4 k-points): 21 s on 4 vCPUs (Intel Xeon).", "Our DFT code, r²SCAN DFPT Γ-point phonons, permittivity and Born charges with their ground state (12 atoms, 96 k-points, further k-points of its own for the field's response): 2.7 min on 16 vCPUs (Intel Xeon).", "pydefect, finite-size charge corrections, 14 runs: 2 to 3 s each on 4 vCPUs, summing to 30 s.", "Its runs, timed or not, include those on the perfect crystal, and the semilocal search for the defect's structures."]}}